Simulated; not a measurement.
{"what": "The passage of one Co atom through monolayer 1H-WS₂ with two neighbouring empty S columns.", "series": ["Metals through monolayer 1H-WS₂ with two neighbouring empty S columns (the metal changes)", "Co through openings in monolayer 1H-WS₂ (the opening changes)"], "method": "Plane-wave PAW DFT in our DFT code, with a smooth cutoff about 510 eV, Gaussian smearing of 0.01 eV, a dipole correction and a search for lower electronic states at each minimum and top. Structures, and every value that names no other method, are from r²SCAN+rVV10 on Γ alone, at its own lattice constant. The values of HSE06+rVV10, rev-vdW-DF2, RPBE are single points at those structures, and not their own minima or saddles. HSE06's rVV10 has our DFT code's own fitted damping. RPBE has no dispersion. Each value under energies includes the change that r²SCAN+rVV10 gave on a Γ-centred 3×3 k-mesh. The periodic cell is neutral, with one guest, and the sheet free-standing, with no substrate, metal film or field. Energies are static, with no zero-point or thermal terms, and with collinear spin and no spin–orbit coupling.", "search": "The learned potential PET-MAD-S 1.6 proposed the structures: it dropped the atom on up to ten spots of each face (or of one, where they're alike) and put it at 16 random places in the sheet, all within 3.0 Å of the defect's middle, and relaxed 14 ways through, of which 1 had its minima relaxed in DFT. The minima and tops given here were then relaxed in r²SCAN+rVV10, with every atom free and the cell fixed, the tops by a climbing elastic band. The atom was also dropped into the widest channel, and straight over the potential's best landing, in r²SCAN+rVV10 itself. The path is the lowest over all those hops, which may be joined through copies by symmetry. Hops that looked far lower than the highest weren't climbed. No path was tried on which the atom stays behind in place of one of the sheet's, so a lower route may exist.", "lab_check": "The barriers are unchecked, as we found no measured one for a metal's passage through a known opening. Against related measurements, mostly on supported sheets or bulk crystals, r²SCAN+rVV10 missed two of our marks. Taking a top under the free atom's energy plus 0.3 eV as passable, it gave 4 of 5 reported outcomes (3 of them inferred with DFT's help), but not the only one that was blocked, Au at bilayer silica. For K on graphene it gave a binding 46% (0.46 eV) stronger, and a height just over 7% lower, than those on graphite, against marks of 25% and 7%. It met our marks on 6 bond lengths in graphene's holes (1.2% off on average; 4 are EXAFS fits of N-doped carbon powders) and on adatoms' sites and magnetism (5 of 6 right, but not Co's site).", "known_errors": "The search can miss a lower path or minimum. A second one, with other random starts and twice the effort, moved 5 of 58 random cases' barriers by over 0.1 eV: one down by 0.4 eV (53%), and four up by 8 to 14%. Another learned potential led DFT to a barrier over 0.1 eV lower in 2 of 27 (by 4 to 5%), and to such a deeper minimum in 1 of 28 (by 7% of its binding). Cells about twice as large moved 10 barriers by 0.05 eV on average (1.5% of their mean, but 45% of the smallest), and their binding energies by up to 7%, though the cases that depend most on the k-mesh weren't among them. In 4 cases VASP, on the same structures, differed by up to 0.02 eV in the barrier (at most 8%) and up to 0.13 eV in the binding energy (29% of that one).", "definitions": "A minimum counts if the guest has pulled none of the sheet's atoms from its place and lies within 3.8 Å of the defect's axis, or else only where no other was found. A landing is the lowest such one that an atom dropped from that side relaxed into, which can lie within the sheet, or at which the proposed paths stopped at over 2.1 Å from the middle on that side, if the way from there has the same top. A barrier is the path's top over that landing, so it leaves out the energy to get away again afterwards. The binding energy is the free atom's and the empty sheet's, less that of the deepest minimum that counts, which needn't lie on the path. A height is over the sheet's middle plane, as that lies about the atom. The solid metal is hcp Co.", "empty_sheet": {"cell": "W27S50", "unstrained_lattice_constant_A": 3.17, "faces_are_alike": true, "widest_straight_channel_radius_to_the_nuclei_A": 1.65, "cell_moment_muB": {"r²SCAN+rVV10": 0.0, "HSE06+rVV10": 0.0, "rev-vdW-DF2": 0.0, "RPBE": 0.0}, "highest_filled_and_lowest_empty_level_from_the_upper_vacuum_eV": {"r²SCAN+rVV10": [-5.85, -5.03], "HSE06+rVV10": [-6.12, -4.89]}, "about": "This is the lowest form that was found from starts near the plain cut. One whose atoms have hopped to other sites could be lower.", "largest_move_as_the_opening_relaxed_A": 0.28}, "free_atom_moment_muB": {"r²SCAN+rVV10": 3.0, "HSE06+rVV10": 3.0, "rev-vdW-DF2": 3.0, "RPBE": 3.0}, "outcome": "In r²SCAN+rVV10 the cell's moment is 3 μB at the upper landing and 1 at the top, so the barrier assumes that the spin changes freely on the way.", "energies": {"barrier_from_above_eV": {"r²SCAN+rVV10": 1.94, "HSE06+rVV10": 2.65, "rev-vdW-DF2": 1.36, "RPBE": 1.86}, "binding_energy_eV": {"r²SCAN+rVV10": 3.89, "HSE06+rVV10": 3.46, "rev-vdW-DF2": 3.78, "RPBE": 3.02}, "top_over_the_free_atom_eV": {"r²SCAN+rVV10": -1.95, "HSE06+rVV10": -0.81, "rev-vdW-DF2": -2.41, "RPBE": -1.16}, "deepest_minimum_over_the_solid_metal_eV": {"r²SCAN+rVV10": 1.0}, "top_over_the_solid_metal_eV": {"r²SCAN+rVV10": 2.94}, "deepest_minimum_over_an_adatom_on_the_perfect_sheet_eV": {"r²SCAN+rVV10": -1.75, "HSE06+rVV10": -2.32, "rev-vdW-DF2": -1.27, "RPBE": -1.31}, "top_over_an_adatom_on_the_perfect_sheet_eV": {"r²SCAN+rVV10": 0.19, "HSE06+rVV10": 0.33, "rev-vdW-DF2": 0.09, "RPBE": 0.55}}, "agreement": {"barrier_from_above": "The 4 functionals span 1.29 eV (66% of r²SCAN+rVV10's value), and agree on the sign.", "binding_energy": "The 4 functionals span 0.87 eV (22% of r²SCAN+rVV10's value), and agree on the sign.", "top_over_the_free_atom": "The 4 functionals span 1.60 eV (82% of r²SCAN+rVV10's value), and agree on the sign."}, "rates": {"about": "log₁₀ of the passages a second of an atom at the upper landing, by Arrhenius's law with an assumed, and not calculated, attempt frequency of 10¹³ per second. It leaves out getting away on the far side, and the atom's leaving by easier ways.", "at_100_C": {"r²SCAN+rVV10": -13.2, "HSE06+rVV10": -22.8, "rev-vdW-DF2": -5.4, "RPBE": -12.1, "spread_in_decades": 17.4}, "at_400_C": {"r²SCAN+rVV10": -1.5, "HSE06+rVV10": -6.8, "rev-vdW-DF2": 2.8, "RPBE": -0.9, "spread_in_decades": 9.7}}, "landing_from_above": {"height_A": 1.81, "nearest_neighbours_A": {"W": [2.5, 2.55, 2.67]}, "guest_hirshfeld_moment_muB": 2.06, "guest_bader_charge_e": 0.27, "largest_move_of_a_sheet_atom_A": 0.26, "cell_moment_muB": {"r²SCAN+rVV10": 3.0, "HSE06+rVV10": 3.0, "rev-vdW-DF2": 1.0, "RPBE": 1.0}, "highest_filled_and_lowest_empty_level_from_the_upper_vacuum_eV": {"r²SCAN+rVV10": [-5.23, -4.78], "HSE06+rVV10": [-5.53, -4.64]}}, "top_of_the_path": {"height_A": -0.0, "nearest_neighbours_A": {"W": [2.17, 2.24, 2.25]}, "guest_hirshfeld_moment_muB": 1.24, "guest_bader_charge_e": -0.38, "sheet_bonds_opened": ["W–W from 2.84 to 3.85 Å"], "largest_move_of_a_sheet_atom_A": 0.86, "cell_moment_muB": {"r²SCAN+rVV10": 1.0, "HSE06+rVV10": 1.0, "rev-vdW-DF2": 1.0, "RPBE": 1.0}, "highest_filled_and_lowest_empty_level_from_the_upper_vacuum_eV": {"r²SCAN+rVV10": [-5.75, -5.46], "HSE06+rVV10": [-6.01, -5.5]}, "energy_of_bending_the_sheet_alone_eV": 2.99}, "path": {"about": "From above to below, in r²SCAN+rVV10, without the finer mesh. Energies count from the landing from above, and the images' include the smearing's entropy.", "steps": [{"minimum_eV": 0.0, "height_A": 1.81, "nearest_neighbours_A": {"W": [2.5, 2.55, 2.67]}}, {"hop": "climbed", "top_eV": 1.87, "images_height_A": [1.81, 1.37, 0.73, -0.0, -0.54, -0.99, -1.46, -1.81], "images_eV": [0.0, 0.29, 1.4, 1.87, 1.31, 0.75, 0.19, 0.0], "images_cell_moment_muB": [3.0, 3.0, 3.0, 1.0, 1.0, 3.0, 3.0, 3.0]}, {"minimum_eV": 0.0, "height_A": -1.81, "nearest_neighbours_A": {"W": [2.5, 2.55, 2.67]}}], "crosses_this_far_from_the_axis_A": 1.2}, "structures": {"about": "Cartesian positions in Å, from r²SCAN+rVV10, of the guest and of 24 of the sheet's atoms about its way.", "cell": [[14.265, 8.236, 0.0], [-14.265, 8.236, 0.0], [0.0, 0.0, 17.0]], "empty": ["W 3.91 -3.17 0.00", "W 2.15 -0.56 0.00", "S 3.81 -1.35 1.55", "S 3.81 -1.35 -1.55", "S -3.83 1.38 1.56", "S -3.83 1.38 -1.56", "W -0.69 -0.40 0.00", "W -2.21 2.18 0.00", "S -2.34 4.01 -1.55", "W 0.59 2.14 0.00", "S 2.17 1.25 1.56", "S 2.17 1.25 -1.56", "S 0.74 3.97 1.55", "S 0.74 3.97 -1.55", "W 3.87 2.24 0.00", "W -2.27 -3.11 0.00", "S -0.72 -4.00 1.56", "S -0.72 -4.00 -1.56", "W 0.79 -3.00 0.00", "S 2.30 -4.03 1.55", "S 2.30 -4.03 -1.55", "W -3.83 -0.41 0.00", "S -2.14 -1.23 1.59", "S -2.14 -1.23 -1.59"], "landing_from_above": ["Co 0.33 -1.35 1.80", "W 3.94 -3.18 0.01", "W 2.20 -0.58 0.05", "S 3.86 -1.37 1.58", "S 3.83 -1.36 -1.54", "S -3.86 1.38 1.55", "S -3.87 1.39 -1.58", "W -0.82 -0.19 -0.09", "W -2.25 2.17 -0.02", "S -2.34 4.02 -1.56", "W 0.63 2.13 0.02", "S 2.21 1.27 1.59", "S 2.18 1.24 -1.53", "S 0.74 3.99 1.57", "S 0.75 3.97 -1.54", "W 3.88 2.23 0.02", "W -2.29 -3.10 -0.02", "S -0.72 -3.98 1.56", "S -0.72 -4.01 -1.57", "W 0.84 -3.06 -0.02", "S 2.34 -4.07 1.55", "S 2.36 -4.06 -1.58", "W -3.88 -0.43 -0.02", "S -2.16 -1.21 1.57", "S -2.22 -1.24 -1.62"], "top_of_the_path": ["Co 0.36 -1.19 0.00", "W 3.98 -3.22 0.00", "W 2.50 -0.50 0.00", "S 3.98 -1.40 1.59", "S 3.98 -1.40 -1.59", "S -4.04 1.42 1.59", "S -4.04 1.42 -1.59", "W -1.28 0.23 0.00", "W -2.52 2.30 0.00", "S -2.39 4.09 -1.59", "W 0.72 2.07 0.00", "S 2.35 1.31 1.56", "S 2.35 1.31 -1.56", "S 0.73 3.92 1.54", "S 0.73 3.92 -1.54", "W 3.99 2.26 0.00", "W -2.25 -3.05 0.00", "S -0.73 -4.05 1.57", "S -0.73 -4.05 -1.57", "W 0.94 -3.36 0.00", "S 2.44 -4.16 1.61", "S 2.44 -4.16 -1.61", "W -4.05 -0.41 0.00", "S -2.34 -1.14 1.61", "S -2.34 -1.14 -1.60"]}, "run_times": ["relaxation with r²SCAN+rVV10 in our DFT code (3 atoms): 5 s on 8 vCPUs (AMD EPYC).", "starting structures, relaxed by the learned potential PET-MAD-S 1.6 (77 atoms): 58 s on 4 vCPUs (AMD EPYC).", "r²SCAN+rVV10 relaxations in our DFT code, with searches for lower electronic states, 23 runs (77 to 78 atoms): 67 to 779 s each on 16 vCPUs (AMD EPYC).", "a search for resting places and paths, by the learned potential PET-MAD-S 1.6 (78 atoms): 880 s on 8 vCPUs (Intel Xeon).", "r²SCAN+rVV10 climbing elastic band in our DFT code, with a search for lower electronic states at its top (78 atoms): 2,047 s on 16 vCPUs (AMD EPYC).", "single points in our DFT code, with searches for lower electronic states, by r²SCAN+rVV10, rev-vdW-DF2, RPBE, 4 runs (1 to 78 atoms): 174 to 887 s each on 16 vCPUs (AMD EPYC, Intel Xeon).", "HSE06+rVV10 single point in our DFT code, started from r²SCAN+rVV10's, with searches for lower electronic states, 4 runs (1 to 78 atoms): 34 to 46 s each on one H200.", "single points in our DFT code, with searches for lower electronic states, by r²SCAN+rVV10 (77 atoms): 998 s on 16 vCPUs (AMD EPYC).", "r²SCAN+rVV10 relaxation of the solid metal in our DFT code (2 atoms): 12 s on 8 vCPUs (AMD EPYC)."]}